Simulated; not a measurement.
{"formula": "SnSb3As", "space_group": "Cc", "property": "Mössbauer parameters", "of": {"nucleus": "119Sn"}, "method": {"name": "r²SCAN+rVV10", "program": "dft", "known_error": "In our tests its isomer shifts missed 27 measured ones by 0.12 mm/s on average, and its splittings were typically a quarter off, and too large for tin(II)."}, "notes": ["The parameters are for atoms at rest. Velocities are for the γ ray of 23.87 keV. The splitting has the sign of eQVzz, for the excited level's tabulated quadrupole moment Q of −132 mb (Stone, IAEA, INDC(NDS)-0833, 2021).", "The isomer shift is against CaSnO₃ or SnO₂, from the density at the nucleus by a straight line that is fitted to the measured shifts of 27 sites. How well it ranks similar crystals hasn't been tested.", "Spin–orbit coupling is left out, which can move the gradients at and beside Sn and Sb. In our tests it moved some heavy elements' by next to nothing, and Bi's in Bi₂Se₃ by over half."], "caution": "The crystal's structure or ground state is in some doubt; see the notes after the results.", "structure": {"cell": {"a": 11.936, "b": 6.609, "c": 7.99, "beta": 100.74}, "sites": [["Sn", "4a", 0, 0.0798, 0], ["Sb", "4a", 0.0316, 0.3911, 0.2544], ["Sb", "4a", 0.2206, 0.3428, 0.7385], ["Sb", "4a", 0.3624, 0.3245, 0.1723], ["As", "4a", 0.1785, 0.1403, 0.4455]], "relaxed_in": "r²SCAN+rVV10", "starting_structure": "a calculated one from the Alexandria database"}, "values": {"sites": {"Sn": {"isomer_shift_mm_per_s": 2.12, "quadrupole_splitting_mm_per_s": 0.29, "Vzz_1e21_V_per_m2": -3.5, "asymmetry": 0.25, "Vzz_axis": "at 86° to its shortest bond (to As)"}}}, "ground_state": {"method": "r²SCAN+rVV10", "program": "dft", "energy_above_hull_meV_per_atom": 86, "magnetic_order": "none"}, "notes_on_the_results": {"notes": ["By Löwdin's projections, Sn's valence shell holds 1.46 s and 2.40 p electrons, of which the p orbital along the axis of Vzz holds 0.83 electrons, and the two across it 0.79 each on average. These counts move charge from anions to cations, so they compare only between sites with like neighbours, and to about 0.03 electron. In our tests an imbalance of under 0.2 electron followed the gradient poorly. In a few test crystals an s electron was worth about +3.6 mm/s of shift, and a p electron −0.4.", "The remaining notes are on the crystal's structure and ground state.", "In r²SCAN+rVV10, a gap as narrow as this crystal's is often half the real one, or less."]}, "run_times": {"this_property": ["r²SCAN+rVV10 single point with electric field gradients (10 atoms, 120 k-points): 41 s on 4 vCPUs (AMD EPYC).", "r²SCAN+rVV10 single point (10 atoms, 120 k-points): 63 s on 4 vCPUs (AMD EPYC).", "Together these used 6.9 vCPU-minutes."]}}